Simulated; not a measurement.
{"formula": "BaYAgS3", "space_group": "Cmcm", "property": "lattice thermal conductivity", "of": {"temperature_K": 300}, "method": {"name": "the phonons' Boltzmann equation with three-phonon, four-phonon and isotope scattering, and wave-like tunnelling between branches, on forces from r²SCAN", "program": "The DFT code, phono3py 4.13 and FourPhonon 1.3, with our own scripts for the force constants", "known_error": "In our test of r²SCAN near 300 K on 44 crystals that are bonded in three dimensions, it lay typically 13% above single crystals' measured values and 50% above polycrystals', and one in ten was off by a factor of 2."}, "notes": ["The crystal is taken as perfectly ordered, and any mixing of its elements on one kind of site, as in a solid solution, would usually lower the conductivity, and greatly if their masses differ widely.", "The conductivity is a mean over directions, for the perfect lattice as it is at 0 K, whether or not that survives to this temperature.", "The force constants were fitted to the forces in 118 randomly displaced supercells, with Born charges found by perturbation theory with r²SCAN.", "The strongest bonds set the cubic forces' share, which says little of a loosely held atom.", "The carriers' medians are weighted by the heat that each mode carries, and that of the free path needn't be the product of the other two. These medians follow whichever modes still carry the heat, so more scattering can raise them.", "The carriers' speed along a direction is only its part that way, and the figures that name no direction are of the mean.", "Branches are counted from the lowest at each wavevector.", "The phonons' mesh has 750 wavevectors, and a listed mode's share of the heat is that of all its equivalent wavevectors together. The modes nearest Γ also stand for the longer waves that the mesh misses, so their shares, and those of the lowest frequencies, depend on the mesh.", "Tunnelling between branches is in the conductivity, and is left out of the shares of the heat and of the medians.", "An element's sites are numbered in the order in which the structure lists them.", "Wavevectors q are in the reciprocal axes of the conventional cell.", "The remaining notes are on the crystal's structure and ground state.", "r²SCAN puts Cu's and Ag's filled d levels too high, so such a compound's gap is typically 0.6 to 1.1 eV too narrow, and can close."], "values": {"conductivity_W_per_m_K": 2.0, "conductivity_by_axis_W_per_m_K": {"a": 2.9, "b": 1.3, "c": 1.6}, "isotopically_pure_conductivity_W_per_m_K": 2.0, "conductivity_in_100_nm_grains_W_per_m_K": 1.5, "conductivity_by_axis_within_one_100_nm_grain_W_per_m_K": {"a": 2.2, "b": 0.86, "c": 1.3}, "frequency_below_which_heat_is_carried_in_100_nm_grains_cm-1": {"50%": 63, "90%": 144}, "percent_of_heat_by_the_lowest_three_branches_in_100_nm_grains": 42, "lattice_thermal_diffusivity_mm2_per_s": 1.2, "isochoric_heat_capacity_MJ_per_m3_K": 1.6, "heat_carriers": {"median_free_path_nm": 14, "median_speed_km_per_s": 2.2, "median_lifetime_ps": 7.9, "percent_of_heat_capacity_that_carries_half_the_heat": 1.3}, "heat_carriers_along_the_best_direction": {"median_speed_km_per_s": 2.0, "median_lifetime_ps": 6.1, "percent_of_heat_capacity_that_carries_half_the_heat": 1.3}, "heat_carriers_along_the_worst_direction": {"median_speed_km_per_s": 1.7, "median_lifetime_ps": 16, "percent_of_heat_capacity_that_carries_half_the_heat": 0.16}, "frequency_below_which_heat_is_carried_cm-1": {"50%": 46, "90%": 139}, "percent_of_heat_by_frequency_cm-1": {"0 to 20": 11, "20 to 40": 35, "40 to 60": 15, "60 to 80": 9, "80 to 100": 7, "100 to 120": 5, "120 to 140": 8, "140 to 160": 5, "over 160": 5}, "percent_of_heat_by_branch": {"1": 13, "2": 17, "3": 26, "4": 4, "5": 3, "6": 3, "7 to 36": 34}, "modes_that_carry_the_most_heat": [{"branch": 3, "at": "q = (1/15, 0, 0)", "equivalent_wavevectors": 2, "frequency_cm-1": 26, "speed_km_per_s": 4.6, "lifetime_ps": 80, "percent_of_heat": 6.1}, {"branch": 3, "at": "q = (0, 1/5, 0)", "equivalent_wavevectors": 2, "frequency_cm-1": 20, "speed_km_per_s": 4.1, "lifetime_ps": 84, "percent_of_heat": 4.3}, {"branch": 2, "at": "q = (1/15, 1/5, 0)", "equivalent_wavevectors": 4, "frequency_cm-1": 18, "speed_km_per_s": 2.3, "lifetime_ps": 97, "percent_of_heat": 3.2}, {"branch": 3, "at": "q = (1/15, 0, 1/5)", "equivalent_wavevectors": 4, "frequency_cm-1": 36, "speed_km_per_s": 3.7, "lifetime_ps": 22, "percent_of_heat": 2.0}, {"branch": 3, "at": "q = (1/15, 1/5, 1/5)", "equivalent_wavevectors": 8, "frequency_cm-1": 40, "speed_km_per_s": 3.5, "lifetime_ps": 12, "percent_of_heat": 1.9}, {"branch": 1, "at": "q = (1/15, 0, 0)", "equivalent_wavevectors": 2, "frequency_cm-1": 13, "speed_km_per_s": 2.4, "lifetime_ps": 83, "percent_of_heat": 1.7}, {"branch": 3, "at": "q = (0, 0, 1/5)", "equivalent_wavevectors": 2, "frequency_cm-1": 29, "speed_km_per_s": 4.0, "lifetime_ps": 22, "percent_of_heat": 1.6}, {"branch": 2, "at": "q = (0, 0, 1/5)", "equivalent_wavevectors": 2, "frequency_cm-1": 16, "speed_km_per_s": 2.4, "lifetime_ps": 57, "percent_of_heat": 1.5}], "heat_capacity_weighted_anharmonic_linewidth_percent_of_frequency": 2.7, "cubic_forces_at_classical_thermal_displacements_percent_of_harmonic": 21, "four_phonon_percent_of_heat_carrying_phonons_scattering": 13, "tunnelling_percent_of_conductivity": 6}, "structure": {"cell": {"a": 4.131, "b": 13.728, "c": 10.35}, "sites": [["Ag", "4c", 0, 0.4682, 0.25], ["Ba", "4c", 0, 0.7462, 0.25], ["Y", "4a", 0, 0, 0], ["S", "4c", 0, 0.076, 0.25], ["S", "8f", 0, 0.3666, 0.05]], "relaxed_in": "r²SCAN", "starting_structure": "a calculated one from the Alexandria database"}, "ground_state": {"method": "r²SCAN", "program": "dft", "energy_above_hull_meV_per_atom": 0, "magnetic_order": "none"}, "notes_on_the_results": {"notes": ["The conductivity would be 15% higher without four-phonon scattering, and unchanged in the relaxation-time approximation.", "Our own correction for the longest sound waves, which phono3py's mesh samples poorly, gives 11% of the conductivity.", "The grains' walls are taken to scatter every phonon. The conductivity in grains includes 0.13 W/(m K) of tunnelling, which was calculated again with the walls' scattering added to the modes' widths. The values by axis within one grain include tunnelling.", "Tunnelling isn't calculated again for the mean values without four-phonon scattering and with one isotope of each element, but is held at 0.13 W/(m K).", "By the fitted force constants, the lowest optical mode at Γ is 53 cm⁻¹, moving the atoms mostly along a, with 49% of its kinetic energy on Ag and 44% on Ba; and the lowest mode of the waves that double the cell, at q = (0, 0, 1/2), is 30 cm⁻¹, moving the atoms mostly along b, with 38% of its kinetic energy on Ba, 27% on Ag, 19% on S (13% on S2) and 15% on Y. Under 40 cm⁻¹ the fit can be off by tens of cm⁻¹, and can hide a weak instability. A mode can be low because its atoms are heavy, so these shares needn't show which atom is held most loosely.", "A separate calculation of its harmonic spectrum, by frozen waves, found no imaginary mode at its own wavevectors."]}, "run_times": {"this_property": ["Drawing of randomly displaced supercells: 2 s on 4 vCPUs (AMD EPYC).", "r²SCAN single point, 98 runs: from 6 s (48 atoms, 6 k-points) to 49 s (60 atoms, 24 k-points) on 16 vCPUs (AMD EPYC), summing to 25 min.", "r²SCAN single point, 24 runs: from 22 s to 30 s (both of those: 36 atoms, 2×2×2 k-mesh) on 4 vCPUs (AMD EPYC), summing to 11 min.", "r²SCAN DFPT permittivity and Born charges with their ground state (12 atoms, 81 k-points, further k-points of its own for the field's response): 25 s on 16 vCPUs (AMD EPYC).", "phono3py and FourPhonon, phonon Boltzmann transport with three-phonon scattering and randomly sampled four-phonon processes, after a fit of force constants to given forces (12 atoms, 750 three-phonon q-points): 4.3 min on 16 vCPUs (AMD EPYC).", "Together these used 8.7 vCPU-hours."]}}